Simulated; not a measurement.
{"formula": "SnBi", "space_group": "P4/nmm", "property": "plasma frequency and Fermi velocity", "method": {"name": "r²SCAN+rVV10", "program": "The DFT code and BoltzTraP2 26.3.1", "known_error": "In our tests on 28 metals, its plasma frequencies missed the measured ones by 13% in the median and were mostly too high, most of all in the magnets Fe and FeSn, at 1.7 and 2.6 times the measured."}, "notes": ["BoltzTraP2 interpolated the bands from 396 irreducible k-points. The sums over the Fermi surface are at 300 K, without spin–orbit coupling. The plasma frequency is Drude's, unscreened. All electrons are taken to have one mean free path λ, which isn't calculated. Correlations that make electrons heavier are left out."], "caution": "The crystal's structure or ground state is in some doubt; see the notes after the results.", "values": {"plasma_frequency_eV": 5.87, "rms_fermi_velocity_1e5_m_per_s": 10.6, "resistivity_times_mean_free_path_1e-16_ohm_m2": 16.2, "lowest_plasma_frequency_eV": 3.88, "highest_plasma_frequency_eV": 6.64, "resistivity_times_mean_free_path_along_best_axis_1e-16_ohm_m2": 13.0, "resistivity_times_mean_free_path_along_worst_axis_1e-16_ohm_m2": 31.4}, "structure": {"origin_choice": 2, "cell": {"a": 5.242, "c": 4.518}, "sites": [["Sn", "2a", 0.75, 0.25, 0], ["Bi", "2c", 0.25, 0.25, 0.3681]], "relaxed_in": "r²SCAN+rVV10", "starting_structure": "a calculated one from the Alexandria database"}, "ground_state": {"method": "r²SCAN+rVV10", "program": "dft", "energy_above_hull_meV_per_atom": 86, "magnetic_order": "none"}, "notes_on_the_results": {"notes": ["The plasma frequency is 6.64 eV in the ab plane and 3.88 along c, with a root mean square of 5.87. On their own k-mesh, these sums have 0.36 states per eV and atom at the Fermi level.", "The resistivity times λ is 13.0 × 10⁻¹⁶ Ω m² in the ab plane and 31.4 along c, with a harmonic mean of 16.2.", "The remaining notes are on the crystal's structure and ground state.", "Another structure of this formula, one built by analogy in space group Fm-3m, lies 18 meV per atom below the crystal."]}, "run_times": {"this_property": ["r²SCAN+rVV10 single point with band energies, 2 runs (4 atoms, 360 k-points): 17 s (bands at 70 k-points) and 19 s (bands at 165 k-points) on 4 vCPUs (Intel Xeon).", "r²SCAN+rVV10 single point with band energies, 3 runs (4 atoms, 360 k-points): from 5 s to 11 s (both of those: bands at 320 k-points) on 16 vCPUs (Intel Xeon), summing to 24 s.", "BoltzTraP2, band interpolation and Boltzmann transport, 3 runs (4 atoms): from 7 s (4 bands, 396 irreducible k-points) to 10 s (3 bands, 70 irreducible k-points) on 4 vCPUs, summing to 26 s.", "Together these used 11 vCPU-minutes."]}}